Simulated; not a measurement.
{"formula": "Hf6RhIn2", "space_group": "P-62m", "property": "relaxed structure and formation energy", "method": {"name": "r²SCAN", "program": "dft", "known_error": "On alloys and other crystals with few anions or none in our tests, it missed measured formation enthalpies by 0.05 eV per atom and volumes by 1.5% on average. Its competing phases and elements may have used any of our builds. Put on one zero, their energies agreed within 0.13 meV per atom in nine of ten, but about one magnetic run in fifty ended in another state."}, "notes": ["A learned potential took the relaxation's first steps, and DFT finished it. No distortion of lower symmetry was looked for, except any that an order of spins or orbitals brings, so the crystal may be unstable against one.", "The values with spin–orbit coupling rest on a further run, with no atom moved. All the others leave it out.", "The hull is built from a list of measured and predicted phases of these elements, in the same method. Most of those were relaxed by a learned potential and then loosely by DFT, which in a few left the potential's cell as it was.", "In our tests the cohesive energies of 22 transition metals missed by 0.4 eV per atom on average, and a compound carries its elements' errors in proportion.", "The states at the Fermi level are averaged over about 0.1 eV.", "A label such as Hf1 counts that element's sites, in the structure's order.", "The formation energy is relative to hcp Hf, fcc Rh and tetragonal In.", "Our list of phases has no other structure of this formula, so none was compared."], "values": {"formation_energy_eV_per_atom": -0.363, "energy_above_hull_meV_per_atom": 5, "cohesive_energy_eV_per_atom": 5.74, "band_gap_eV": 0.0, "states_at_fermi_level_per_eV_per_atom": 0.96, "unenhanced_sommerfeld_coefficient_mJ_per_K2_per_mol_of_atoms": 2.26, "density_g_per_cm3": 12.2, "volume_Å3_per_atom": 21.23, "magnetic_order": "none", "formation_energy_with_spin_orbit_eV_per_atom": -0.368, "band_gap_with_spin_orbit_eV": 0.0, "states_at_fermi_level_with_spin_orbit_per_eV_per_atom": 0.94, "dimensions_of_bonding": 3, "is_polar": false, "nearest_neighbours_Å": {"Hf–Rh": 2.65, "Hf–In": 3.01}, "neighbours": {"Hf1": "4 In at 3.01 Å, 1 Rh at 3.16 Å and 8 Hf (4 at 3.25, 2 at 3.34 and 2 at 3.37 Å)", "Hf2": "2 Rh at 2.65 Å (79° apart), 2 In at 3.07 Å and 10 Hf at 3.25 to 3.55 Å", "Rh": "9 Hf (6 at 2.65 and 3 at 3.16 Å)", "In": "9 Hf (6 at 3.01 and 3 at 3.07 Å) and 2 In at 3.37 Å"}, "shortest_distances_of_other_pairs_Å": {"Rh–Rh": 3.37}, "lowest_mixture_of_other_formulas": [{"formula": "Hf4RhIn", "space_group": "P4/mmm", "share_of_atoms": 0.518, "formation_energy_eV_per_atom": -0.44, "structure_is_by_analogy": true}, {"formula": "Hf3In", "space_group": "I4/mmm", "share_of_atoms": 0.346, "formation_energy_eV_per_atom": -0.185, "structure_is_by_analogy": true}, {"formula": "Hf5Rh2In4", "space_group": "Pbam", "share_of_atoms": 0.136, "formation_energy_eV_per_atom": -0.555, "structure_is_from": "the Materials Project"}], "energy_above_that_mixture_meV_per_atom": 5}, "structure": {"cell": {"a": 8.09, "c": 3.372}, "sites": [["Hf", "3f", 0.3906, 0, 0], ["Hf", "3g", 0.7469, 0, 0.5], ["Rh", "1a", 0, 0, 0], ["In", "2d", "1/3", "2/3", 0.5]], "relaxed_in": "r²SCAN", "before_relaxation": {"source": "a calculated one from the Alexandria database", "space_group": "P-62m", "cell": {"a": 8.13, "c": 3.368}, "sites": [["Hf", "3f", 0.389, 0, 0], ["Hf", "3g", 0.7451, 0, 0.5], ["Rh", "1a", 0, 0, 0], ["In", "2d", "1/3", "2/3", 0.5]]}}, "notes_on_the_results": {"notes": ["The relaxed crystal is itself among the listed phases, one from Alexandria.", "No lower state came from starting with parallel or opposed spins."]}, "run_times": {"relaxation_and_ground_state": ["The learned potential PET-MAD, first guess at the structure, which DFT may not use (9 atoms): 9 s on 4 vCPUs (Intel Xeon).", "r²SCAN single point, 16 runs (9 atoms): from 13 s (275 k-points, light settings) to 77 s (275 k-points, spin-polarised, light settings) on 4 vCPUs (Intel Xeon), summing to 12 min.", "r²SCAN single point, 4 runs (18 atoms, spin-polarised, light settings): from 23 s to 61 s (both of those: 198 k-points) on 16 vCPUs (AMD EPYC), summing to 2.8 min.", "r²SCAN relaxation (9 atoms, 275 k-points, 6 steps): 50 s on 4 vCPUs (Intel Xeon).", "r²SCAN relaxation (9 atoms, 540 k-points, 4 steps): 28 s on 16 vCPUs (Intel Xeon).", "r²SCAN single point with band energies (9 atoms, 300 k-points, bands at 118 k-points): 11 s on 16 vCPUs (AMD EPYC).", "r²SCAN single point with density of states (9 atoms, 144 k-points, 1,152-point k-mesh for the density of states): 44 s on 4 vCPUs (Intel Xeon).", "r²SCAN+SOC single point with density of states (9 atoms, 144 k-points, 1,152-point k-mesh for the density of states): 78 s on 16 vCPUs (Intel Xeon).", "Together these used 2.1 vCPU-hours."]}}